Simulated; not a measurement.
{"material": "amorphous SiO₂/largely crystalline HfO₂ with an oxide layer of Nd, at 3.6×10¹⁴ cations/cm²", "family": "thinner and thicker dipole layers between amorphous silica and largely crystalline hafnia", "design": {"dopant": "Nd", "codopant": null, "share": 50, "cations": 4}, "added_cations_1e14_per_cm2": {"Nd": 3.63}, "method": "Learned potentials made this structure. NEP89 quenched the two films, and PET-MAD relaxed them, and then, with every mass set to 25 u, melted the middle of the stack at 5000 K, held it at 3200 K for 4.5 ps, cooled it to 1400 K in 9 ps and then to 100 K, and relaxed it. r²SCAN in our DFT code at 500 eV (PAW, Γ point, dipole correction) then relaxed it for up to 12 steps, towards 0.12 eV/Å. Atoms tagged 0 stayed where the potentials put them, and those tagged 2 moved as one body. The undoped stacks' and crystalline oxides' values were calculated beforehand in our DFT code, with the same PAW files. A threshold shift is the vacuum step of a blank, which is the same stack with a layer of HfO₂, less this stack's. The learned potential is poor for open 4f shells, so it melted La in place of Nd, and only the DFT relaxation tells the two apart. There Nd is trivalent, with its 4f electrons held in the core, so their levels are left out of the gap. The blank's layer has as many cations as this one. What HSE06 adds to the blank is taken from a blank with eight. No cell was tested for whether bonds still join the silica to the hafnia.", "check_against_measurements": "At this dose the method failed its check. With La, Al and Y, mean shifts from the blank were 0.165 V off, where predicting no shift gives 0.166, though the three came out in the measured order. From the stack with no layer, which wasn't the check's zero, they were 0.05 V off. The measured values were interpolated or scaled from other doses, and the other elements and quantities are unchecked at this one. No measured shift was compared for Nd.", "limits": "There is no silicon channel, gate metal or fixed charge, and the layer was put at the interface by hand. The potentials have no explicit long-range electrostatics. PET-MAD's energies favour large dipoles more than r²SCAN's do, so it probably exaggerates differences between layers. The slab's free faces can set its gap. The melt's height is fixed by an assumed volume for each oxide, which the added thickness mostly repeats.", "note": "This is one small glass. Its step scatters from glass to glass by 0.6 to 1.2 V, depending on the layer, so only the mean of many is a prediction. A state's shares are as our DFT code divides it among the atoms, and another division would give other shares.", "caution": "Some of these results are doubtful; see the notes after them.", "zero_of_the_shifts": "The blank only adds HfO₂ to HfO₂, which should shift nothing, yet its vacuum step lies 0.21 ± 0.05 V from that of the stack with no layer, for an unknown cause. So the zero of these shifts is unsure by about that much, and those from the blank were mostly more negative than the measured ones.", "threshold_shift_of_all_cells_V": {"mean": -0.3, "standard_error": 0.073, "cells": 127, "mean_from_the_stack_with_no_layer": -0.086}, "r2SCAN": {"vacuum_step_hafnia_less_silica_eV": -1.106, "slab_gap_eV": 3.923, "highest_filled_state_shares": {"O": 0.96, "Si": 0.0, "Hf": 0.04, "Nd": 0.0}, "lowest_empty_state_shares": {"O": 0.52, "Si": 0.02, "Hf": 0.44, "Nd": 0.02}, "threshold_shift_V": -0.425, "largest_force_left_eV_per_angstrom": 0.112, "dopants": {"Nd": {"effective_coordination_number": 5.55, "oxygen_bond_angstrom": 2.381, "share_of_its_oxygens_on_Si": 0.5, "share_of_its_oxygens_on_Hf": 0.64}}, "Si_O_Si_bridges": 40, "oxygens_on_one_Si": 16, "O_O_bonds": 0}, "structure_from_the_learned_potentials": {"cell_angstrom": [10.5, 10.5, 28.0], "elements": "O O O O O O Si O Si Si Si O O O O O Si Si Si O O O O O O Si Si Si O O O Si O O O O Si O O O O Si O O O O Si Si O O Si Si O O Si O O O O O Si Si Si Si O O O Si O O O Si O O Hf O O Hf Hf Hf O O O Hf O O O O Hf O O O Hf O O Hf O O O O Hf O Hf O O Hf O O O O O O Hf Hf Hf O Hf Hf O O O Hf Hf O Hf O O O Hf O Hf O O O O O O O O Hf Hf O O Hf O O O Nd O Nd O O Nd Nd", "tags": "0100011001001011101011011001110111101000011011110111000011000001101010102222111211211221221221212221112212222111221111111222111212112121212222111111111111", "positions_angstrom": [[2.609, 7.785, 8.214], [7.88, 6.324, 13.64], [5.663, 5.964, 8.431], [4.306, 8.141, 6.266], [8.296, 1.01, 6.103], [9.06, 8.675, 14.099], [10.011, 2.288, 11.378], [8.242, 5.737, 7.426], [5.286, 4.387, 8.365], [3.181, 7.741, 16.305], [10.488, 8.053, 6.38], [6.395, 3.799, 7.356], [5.341, 3.573, 9.794], [2.153, 3.563, 5.646], [5.691, 2.529, 12.298], [1.131, 9.593, 9.57], [2.358, 3.162, 11.616], [8.825, 5.439, 5.94], [1.265, 8.044, 9.078], [3.838, 4.085, 7.703], [5.504, 0.877, 10.414], [1.523, 5.75, 12.744], [0.274, 1.742, 5.936], [8.803, 2.483, 12.404], [7.744, 8.472, 11.969], [6.728, 1.001, 6.433], [0.624, 3.317, 6.18], [4.823, 10.225, 15.288], [7.602, 7.032, 9.75], [9.927, 0.75, 10.777], [6.477, 1.127, 8.061], [5.994, 0.046, 9.144], [8.382, 10.274, 16.963], [7.208, 9.636, 9.731], [2.99, 6.738, 15.042], [6.797, 8.0, 7.45], [0.892, 3.283, 9.259], [1.538, 8.068, 5.862], [9.853, 0.628, 8.13], [2.889, 5.972, 6.191], [6.051, 10.086, 6.009], [1.021, 7.072, 11.95], [1.363, 1.711, 9.246], [4.785, 4.361, 5.286], [3.432, 2.11, 11.029], [1.953, 4.04, 10.258], [5.012, 2.36, 10.848], [0.323, 0.471, 9.413], [9.567, 6.902, 5.642], [9.976, 3.305, 10.1], [6.885, 8.258, 10.567], [8.669, 7.591, 12.98], [9.976, 4.324, 5.61], [4.895, 9.647, 8.331], [7.15, 6.618, 8.243], [6.222, 2.207, 5.449], [9.903, 6.996, 12.187], [1.206, 7.025, 10.32], [7.487, 4.775, 5.177], [0.604, 3.731, 7.735], [3.409, 4.463, 6.169], [5.507, 8.925, 7.012], [6.265, 3.812, 5.735], [6.349, 5.987, 14.272], [1.792, 8.348, 12.505], [0.049, 7.833, 8.032], [3.114, 3.695, 12.967], [2.859, 7.511, 6.631], [1.789, 4.999, 16.718], [9.984, 9.557, 6.031], [5.349, 8.205, 10.935], [9.77, 0.587, 6.524], [8.844, 3.662, 20.809], [1.851, 8.913, 20.816], [7.094, 10.326, 21.294], [3.594, 1.267, 22.823], [3.588, 9.157, 15.521], [2.178, 4.919, 14.43], [7.154, 1.483, 16.673], [5.346, 2.414, 22.397], [5.802, 9.66, 14.118], [4.49, 7.634, 17.404], [3.6, 8.958, 22.774], [9.796, 9.538, 15.777], [3.727, 2.481, 18.736], [1.847, 6.191, 21.006], [7.097, 6.517, 22.818], [0.964, 2.46, 12.099], [7.096, 5.076, 21.293], [1.847, 3.663, 20.812], [2.197, 2.171, 16.482], [5.349, 3.66, 20.81], [3.596, 10.326, 21.298], [6.933, 7.771, 18.56], [8.846, 8.91, 20.812], [6.079, 6.206, 17.726], [0.098, 6.517, 22.821], [5.345, 0.939, 21.009], [7.096, 1.268, 22.819], [7.446, 2.308, 18.533], [0.381, 6.238, 17.526], [3.882, 4.137, 15.262], [8.845, 2.414, 22.394], [3.598, 3.708, 22.768], [5.214, 6.584, 13.387], [1.848, 7.662, 22.398], [1.847, 0.94, 21.008], [0.096, 1.268, 22.821], [3.598, 6.515, 22.819], [7.099, 4.843, 18.937], [9.359, 5.164, 16.829], [8.713, 2.773, 16.335], [0.096, 10.327, 21.297], [3.597, 5.076, 21.292], [8.742, 9.144, 18.712], [10.383, 10.144, 19.183], [5.622, 3.168, 18.83], [5.041, 2.824, 14.192], [5.519, 2.778, 16.79], [10.46, 5.187, 19.142], [0.048, 2.452, 18.002], [5.347, 7.663, 22.394], [1.846, 2.413, 22.396], [0.096, 8.959, 22.772], [5.384, 9.241, 18.58], [0.543, 3.65, 14.723], [6.483, 6.347, 15.841], [8.846, 0.938, 21.006], [3.276, 3.671, 17.117], [5.345, 8.911, 20.81], [9.065, 3.749, 18.325], [4.574, 4.929, 18.276], [5.347, 6.188, 21.004], [9.672, 7.993, 17.276], [7.094, 8.959, 22.769], [1.834, 7.739, 17.172], [7.096, 3.71, 22.77], [7.028, 10.236, 19.188], [0.093, 3.71, 22.768], [0.096, 5.078, 21.294], [8.847, 7.663, 22.397], [8.847, 6.19, 21.006], [4.19, 1.094, 14.724], [0.246, 2.031, 15.986], [0.819, 0.055, 16.385], [5.595, 10.368, 16.756], [6.428, 4.372, 14.218], [7.737, 0.384, 13.08], [6.853, 1.801, 14.669], [4.047, 8.368, 12.824], [3.747, 10.114, 19.17], [9.514, 0.797, 14.705], [1.88, 0.738, 18.433], [8.732, 3.948, 14.278]]}, "structure_after_r2SCAN": {"cell_angstrom": [10.5, 10.5, 28.0], "elements": "O O O O O O Si O Si Si Si O O O O O Si Si Si O O O O O O Si Si Si O O O Si O O O O Si O O O O Si O O O O Si Si O O Si Si O O Si O O O O O Si Si Si Si O O O Si O O O Si O O Hf O O Hf Hf Hf O O O Hf O O O O Hf O O O Hf O O Hf O O O O Hf O Hf O O Hf O O O O O O Hf Hf Hf O Hf Hf O O O Hf Hf O Hf O O O Hf O Hf O O O O O O O O Hf Hf O O Hf O O O Nd O Nd O O Nd Nd", "tags": "0100011001001011101011011001110111101000011011110111000011000001101010102222111211211221221221212221112212222111221111111222111212112121212222111111111111", "positions_angstrom": [[2.609, 7.785, 8.214], [8.076, 6.503, 13.674], [5.663, 5.964, 8.431], [4.306, 8.141, 6.266], [8.296, 1.01, 6.103], [8.97, 9.026, 14.105], [10.019, 2.333, 11.344], [8.242, 5.737, 7.426], [5.286, 4.387, 8.365], [3.189, 8.128, 16.151], [10.488, 8.053, 6.38], [6.395, 3.799, 7.356], [5.333, 3.607, 9.791], [2.153, 3.563, 5.646], [5.71, 2.694, 12.28], [1.177, 9.655, 9.49], [2.341, 3.292, 11.624], [8.825, 5.439, 5.94], [1.272, 8.097, 9.054], [3.838, 4.085, 7.703], [5.464, 0.94, 10.411], [1.512, 6.082, 12.762], [0.274, 1.742, 5.936], [8.758, 2.548, 12.3], [7.663, 8.61, 12.0], [6.728, 1.001, 6.433], [0.624, 3.317, 6.18], [4.815, 10.602, 15.176], [7.569, 7.077, 9.762], [9.986, 0.785, 10.779], [6.477, 1.127, 8.061], [5.965, 0.073, 9.159], [8.455, 10.698, 16.854], [7.2, 9.691, 9.731], [3.138, 7.08, 14.911], [6.797, 8.0, 7.45], [0.907, 3.321, 9.254], [1.538, 8.068, 5.862], [9.853, 0.628, 8.13], [2.889, 5.972, 6.191], [6.051, 10.086, 6.009], [1.094, 7.404, 11.938], [1.39, 1.756, 9.238], [4.785, 4.361, 5.286], [3.418, 2.209, 11.099], [1.943, 4.12, 10.237], [4.997, 2.425, 10.863], [0.35, 0.517, 9.396], [9.567, 6.902, 5.642], [9.976, 3.332, 10.057], [6.857, 8.323, 10.572], [8.7, 7.868, 13.008], [9.976, 4.324, 5.61], [4.895, 9.647, 8.331], [7.15, 6.618, 8.243], [6.222, 2.207, 5.449], [9.986, 7.481, 12.188], [1.215, 7.146, 10.333], [7.487, 4.775, 5.177], [0.604, 3.731, 7.735], [3.409, 4.463, 6.169], [5.507, 8.925, 7.012], [6.265, 3.812, 5.735], [6.507, 6.239, 14.276], [1.941, 8.657, 12.406], [0.049, 7.833, 8.032], [3.078, 3.95, 12.918], [2.859, 7.511, 6.631], [1.817, 5.42, 16.6], [9.984, 9.557, 6.031], [5.313, 8.3, 10.894], [9.77, 0.587, 6.524], [8.843, 4.186, 20.699], [1.85, 9.437, 20.706], [7.093, 10.851, 21.184], [3.593, 1.791, 22.713], [3.59, 9.53, 15.363], [2.186, 5.223, 14.384], [7.172, 1.862, 16.661], [5.345, 2.938, 22.287], [5.736, 10.018, 13.965], [4.436, 8.075, 17.322], [3.599, 9.482, 22.664], [9.896, 9.911, 15.724], [3.73, 2.955, 18.692], [1.846, 6.715, 20.896], [7.096, 7.042, 22.709], [0.94, 2.593, 12.106], [7.095, 5.6, 21.183], [1.846, 4.187, 20.702], [2.192, 2.609, 16.466], [5.348, 4.184, 20.7], [3.594, 10.85, 21.188], [6.909, 8.259, 18.492], [8.845, 9.435, 20.703], [6.069, 6.689, 17.664], [0.096, 7.041, 22.711], [5.344, 1.463, 20.899], [7.095, 1.792, 22.709], [7.472, 2.796, 18.472], [0.358, 6.65, 17.394], [3.919, 4.477, 15.178], [8.844, 2.938, 22.284], [3.596, 4.233, 22.658], [5.426, 6.762, 13.29], [1.847, 8.186, 22.289], [1.846, 1.465, 20.898], [0.094, 1.793, 22.711], [3.597, 7.04, 22.709], [7.101, 5.332, 18.847], [9.377, 5.568, 16.718], [8.734, 3.138, 16.249], [0.095, 10.852, 21.187], [3.596, 5.6, 21.183], [8.745, 9.619, 18.62], [10.38, 10.652, 19.088], [5.638, 3.635, 18.754], [5.085, 3.149, 14.145], [5.524, 3.144, 16.748], [10.467, 5.663, 19.041], [0.057, 2.914, 17.965], [5.346, 8.187, 22.285], [1.845, 2.938, 22.287], [0.094, 9.483, 22.662], [5.361, 9.709, 18.48], [0.518, 3.997, 14.646], [6.535, 6.765, 15.8], [8.845, 1.462, 20.896], [3.313, 4.097, 17.048], [5.344, 9.435, 20.7], [9.074, 4.204, 18.243], [4.578, 5.387, 18.185], [5.346, 6.712, 20.894], [9.662, 8.416, 17.251], [7.093, 9.484, 22.659], [1.753, 8.171, 16.864], [7.095, 4.235, 22.661], [7.01, 10.748, 19.04], [0.092, 4.234, 22.658], [0.095, 5.602, 21.184], [8.846, 8.187, 22.288], [8.846, 6.714, 20.897], [4.179, 1.495, 14.714], [0.255, 2.422, 15.952], [0.85, 0.481, 16.399], [5.628, 10.726, 16.617], [6.542, 4.626, 14.326], [7.739, 0.549, 13.122], [6.897, 2.065, 14.637], [4.158, 8.51, 12.848], [3.743, 10.619, 19.055], [9.586, 1.134, 14.621], [1.876, 1.258, 18.388], [8.732, 4.014, 14.086]]}, "notes_on_the_results": {"known_limit": "Where our DFT code holds a lanthanide's 4f shell in the core, it uses pslibrary's PAW files with an added f projector. That projector was set by agreement with VASP, so a repeat in VASP isn't wholly independent. "}, "run_times": ["melt and quench of 2 cells with the learned potential PET-MAD, 64 runs (154 atoms): 2,499 to 5,071 s each on 4 vCPUs (AMD EPYC, Intel Xeon).", "r²SCAN relaxation in our DFT code, 127 runs (154 atoms): 107 to 627 s each on 16 vCPUs (AMD EPYC, Intel Xeon).", "HSE06 single point in our DFT code, 4 runs (154 atoms): 523 to 857 s each on 16 vCPUs (AMD EPYC, Intel Xeon)."]}